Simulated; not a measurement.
{"formula": "RuAs2", "space_group": "Pnnm", "property": "the band gap in the modified Becke–Johnson potential, a semilocal stand-in for a hybrid", "method": {"name": "the mBJ potential, starting from the crystal as relaxed in r²SCAN", "program": "VASP 6.6.1", "run_in": "mBJ", "in_general": "Tran and Blaha's potential (2009) is made for gaps. It is self-consistent on the ground state's structure and magnetic order, without spin–orbit coupling. In our tests against measured gaps, it erred by 0.2 eV without bias for 29 common s–p semiconductors, where r²SCAN was 0.55 too low. mBJ averaged 0.7 too low for wide-gap insulators, 0.4 for empty d shells and 1.3 for copper(I). Open d shells can be far off. VASP gives the potential and its levels, and our own scripts find the band edges.", "caveats": ["The authors of mBJ fitted its two parameters to the measured band gaps of 23 solids, and this crystal may have been among them."]}, "values": {"band_gap_in_mBJ_in_eV": 0.55, "excess_of_the_least_direct_gap_over_the_band_gap_in_mBJ_in_eV": 0.48}, "structure": {"cell": {"a": 5.435, "b": 6.202, "c": 3.001}, "sites": [["Ru", "2a", 0, 0, 0], ["As", "4g", 0.1708, 0.3668, 0]], "relaxed_in": "r²SCAN", "starting_structure": "a measured one from the Crystallography Open Database"}, "notes_on_the_results": {"notes": ["Band gap in mBJ, by VASP, on the structure that r²SCAN gave: 0.55 eV, indirect, from a point near k = (0.5, 0.5, 0.15) to a point near k = (0, 0, 0.25). The least direct gap is 1.03 eV, at a point near k = (0, 0.24, 0.25). Here k is in the reciprocal axes of the conventional cell.", "The potential's strength c, which follows from the cell's mean of |∇ρ|/ρ, is 1.21. Becke and Johnson's own potential has c = 1.", "Band gap in r²SCAN itself, by our DFT code in the ground state: 0.57 eV, indirect, from a point near k = (0.5, 0.5, 0.16) to a point near k = (0, 0, 0.25)."]}, "run_times": {"this_calculation": ["VASP, mBJ ground state and band-edge search (6 atoms, 168 k-points): 61 s on 16 vCPUs (AMD EPYC)."]}}